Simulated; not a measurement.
{"formula": "AgPdCrO4", "space_group": "Imma", "property": "band gap and magnetic moments under pressure", "method": {"name": "r²SCAN+U (U = 1 eV on Cr), from cells of slightly less and more volume with the shape and atoms relaxed, at 0 K", "program": "dft", "known_error": "In our tests of r²SCAN on nine mostly stiff crystals without moments, the gap's dE/d ln V was on average 1.0 eV from the measured one and its dE/dP 7 meV per GPa, though a soft crystal's error per GPa can be many times that, and those tests say nothing of a magnet's slopes."}, "notes": ["The remaining notes are on the crystal's structure and ground state.", "In our tests on oxides, the gap in r²SCAN with a U missed measured ones by 0.5 eV on average, and was about as often too wide as too narrow.", "r²SCAN+U can choose the wrong magnetic order, or give one to a crystal that really has none."], "caution": "Some of these results are doubtful; see the notes after them.", "structure": {"cell": {"a": 6.046, "b": 6.339, "c": 8.677}, "sites": [["Ag", "4e", 0, 0.25, 0.6401], ["Pd", "4a", 0, 0, 0], ["Cr", "4c", 0.25, 0.25, 0.25], ["O", "8h", 0, 0.0469, 0.2324], ["O", "8i", 0.2133, 0.25, 0.0203]], "relaxed_in": "r²SCAN+U (U = 1 eV on Cr)", "starting_structure": "a calculated one from the Alexandria database"}, "values": {"gap_slope_with_pressure_meV_per_GPa": -1.7, "gap_slope_with_log_volume_eV": 0.28, "least_direct_gap_slope_with_log_volume_eV": 0.4, "log_moment_slope_with_log_volume": 0.31, "hydrostatic_bulk_modulus_GPa": 162}, "ground_state": {"method": "r²SCAN+U", "program": "dft", "energy_above_hull_meV_per_atom": 46, "band_gap_eV": 0.69, "magnetic_order": "antiferromagnetic"}, "notes_on_the_results": {"notes": ["With 2% less and more volume (steps of 0.02 in ln V), and the shape and atoms relaxed, in the same magnetic order, the pressure changes by +3.40 and −3.10 GPa, which is a bulk modulus of 162 GPa. Each 1% of volume changes a by 0.44%, b by 0.19% and c by 0.38%.", "The r²SCAN+U gap changes by −6 meV when squeezed and by +5 meV when stretched, so dE/d ln V is 0.28 eV and dE/dP is −1.7 meV per GPa.", "The least direct gap changes by −8 meV when squeezed and by +8 meV when stretched, so its dE/d ln V is 0.40 eV and its dE/dP is −2.5 meV per GPa.", "The integral of the spin density's size, which is 0.44 μB per atom, changes by −0.61% when squeezed and by +0.61% when stretched, so d ln m/d ln V is 0.31.", "A slope of under 1 eV in the volume is within the method's error, so even its sign is unsure."]}, "run_times": {"this_property": ["r²SCAN+U relaxation in a fixed cell, 6 runs (28 atoms, 120 k-points, spin-polarised): from 32 s (2 steps) to 77 s (4 steps) on 16 vCPUs (AMD EPYC), summing to 5.3 min.", "r²SCAN+U single point with band energies, 3 runs (28 atoms, 120 k-points, bands at 49 k-points, spin-polarised): 31 to 54 s each on 16 vCPUs (AMD EPYC), summing to 2.1 min.", "Together these used 2.0 vCPU-hours."]}}